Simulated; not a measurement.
{"molecule": "Sn(vinyl)4", "what": "The cross section and rate for the ionisation of tetravinyltin by electrons, with its polarisability, in the gas", "formula": "C8H12Sn", "ligands": {"vinyl": "vinyl"}, "about": "Each species is calculated as one molecule in vacuum, in its lowest form found. Molecules are chosen to fill series, and some have never been made.", "series": ["The ions of M(vinyl)4, in the gas", "The ions of SnX4, in the gas", "The ions of SnH₄₋ₙ(vinyl)ₙ, in the gas", "The ions of SnMe₄₋ₙ(vinyl)ₙ, in the gas", "The ions of Sn(vinyl)ₙ, in the gas"], "method": {"structure": "The lowest form found of the neutral, a singlet, from starts that the learned potential OrbMol-v2 proposed. It was relaxed in ωB97X-D3(BJ), in PySCF.", "cross_section": "The binary-encounter-Bethe (BEB) model of Kim and Rudd (Phys. Rev. A 50, 3954), a formula with no fitted constant, on the binding and kinetic energies of Hartree–Fock orbitals from PySCF 2.15.1. Those are in def2-TZVP. The level with the largest share (81%) of the orbital that ωB97X-D3(BJ)'s ion lacks is moved to ωB97M-V's vertical ionisation energy, as is any that lies above that, and the others keep Hartree–Fock's energies, which are often too deep. The rates depend strongly on those levels, so they're rougher than the peak. It's the total over all the ions that a collision gives, but leaves out excitation followed by autoionisation. Orbitals of like energies are listed together. Atoms beyond Ne have that basis uncontracted, and SBKJC core potentials, after Huo and Kim (Chem. Phys. Lett. 319, 576). Ionisation from those cores is left out.", "on_G₀W₀'s_levels": "The same sum, on ωB97X-D3(BJ)'s orbitals in that basis, with their binding energies from PySCF's G₀W₀ (density-fitted, by analytic continuation), and with no level moved. Each estimates a band of the photoelectron spectrum, without spin–orbit coupling, though beyond about 20 eV a real band often breaks up into satellites. Levels that DFT puts deeper than 40 eV only keep DFT's energies, and are marked so. A level's make-up is Löwdin's, in the free atoms' orbitals.", "dipole_and_polarisability": "ωB97M-V without its VV10 term, in PySCF, with all electrons in x2c-TZVPPall and diffuse functions. The polarisability is the electronic part alone, from the dipole in small static fields."}, "checks_against_measurements": ["On 13 measured peak cross sections of main-group molecules (etchants, CO2 and halides of Si, Ga, Ge and Sn), BEB on Hartree–Fock's levels is off by a mean of 1.54 Å² (20.6%), and it misses the limits that were set beforehand (20% in values, 50% in their differences, and 85% of those with the right sign). Its mean signed error is -9.8%, and its largest is 3.71 Å². Its differences between related molecules are 38% off, and 10 of the 11 that are clearly not zero have the right sign. On those 13, BEB on G₀W₀'s levels is off by 22.7%, and misses the limits too. On 7 more (alcohols, oxides of nitrogen and C2H2), which are too few to judge, the two are off by 12.5% and 20.6%, or 16.1% and 19.5% with a rough value for SiMe4.", "The rates, and the cross sections away from the peak, aren't checked.", "On 240 measured photoelectron bands up to 20 eV, of 50 small closed-shell molecules with no metal (matched in order), G₀W₀ is off by a mean of 0.24 eV (1.6%) and at most 1.0 eV, which passes the limit of 3% that was set beforehand. On 58 measured first bands of closed shells, many with heavy atoms, G₀W₀ is off by a mean of 0.15 eV (1.3%) and at most 0.5 eV, which passes the limit of 3% that was set beforehand. Radicals' aren't checked.", "On 16 measured polarisabilities (of hydrides, halides, three metallocenes and OsO4), ωB97M-V is off by a mean of 0.31 Å³ (3.6%), which passes the limit of 6% that was set beforehand, as do its trends. It had no case like this one, so this counts as unchecked."], "doubts": ["Some of these results are doubtful; see the notes after them."], "vertical_ionisation_energy_eV": {"ωB97M-V": 9.41, "PBE0-D3(BJ)": 8.96, "r²SCAN-D4": 8.68, "B2GP-PLYP-D3(BJ)": 9.54}, "Hartree–Fock_orbitals_[binding_eV,kinetic_eV,electrons]": [[10.1, 27.2, 6, "moved to the ionisation energy"], [10.2, 26.0, 2], [11.2, 27.0, 6], [14.0, 26.3, 2], [15.1, 32.1, 6], [16.1, 32.3, 2], [16.8, 26.6, 6], [17.9, 22.0, 2], [20.8, 33.0, 6], [21.5, 29.7, 2], [27.8, 40.1, 8], [305.6, 436.0, 16]], "BEB_cross_section_Å²": {"10 eV": 0.294, "12 eV": 1.85, "15 eV": 4.68, "20 eV": 9.7, "30 eV": 17.0, "50 eV": 22.7, "70 eV": 23.6, "100 eV": 22.6, "200 eV": 17.5, "500 eV": 10.1, "1000 eV": 6.05}, "its_peak": {"eV": 68, "Å²": 23.6}, "BEB_rate_coefficient_for_Maxwellian_electrons_m³_per_s": {"kT = 2 eV": {"value": 8.7e-16, "with_the_methods'_highest_and_lowest_ionisation_energies": [8.2e-16, 1.2e-15]}, "kT = 3 eV": {"value": 6.3e-15, "with_the_methods'_highest_and_lowest_ionisation_energies": [6.1e-15, 7.9e-15]}, "kT = 5 eV": {"value": 3.7e-14, "with_the_methods'_highest_and_lowest_ionisation_energies": [3.6e-14, 4.2e-14]}, "kT = 10 eV": {"value": 1.8e-13, "with_the_methods'_highest_and_lowest_ionisation_energies": [1.7e-13, 1.9e-13]}}, "on_G₀W₀'s_levels": {"G₀W₀_levels_[binding_eV,kinetic_eV,electrons,make-up]": [[9.8, 29.8, 6, "82% C 2p"], [10.2, 27.9, 2, "98% C 2p"], [10.6, 27.4, 4, "74% C 2p"], [10.8, 26.2, 2, "75% C 2p"], [13.1, 27.2, 2, "50% C 2p, 40% H 1s"], [13.9, 32.8, 6, "65% C 2p, 27% H 1s"], [14.7, 32.7, 2, "69% C 2p, 22% H 1s"], [15.5, 26.9, 6, "68% C 2p, 26% H 1s"], [16.4, 23.1, 2, "65% C 2p"], [18.6, 33.9, 6, "32% C 2s, 32% H 1s"], [19.1, 29.4, 2, "32% C 2p, 30% C 2s"], [23.9, 40.7, 8, "66% C 2s"], [279.6, 435.5, 16, "99% C 1s", "DFT's"]], "BEB_cross_section_Å²": {"10 eV": 0.0711, "12 eV": 1.71, "15 eV": 4.78, "20 eV": 10.5, "30 eV": 18.7, "50 eV": 24.6, "70 eV": 25.5, "100 eV": 24.3, "200 eV": 18.8, "500 eV": 10.8, "1000 eV": 6.46}, "its_peak": {"eV": 68, "Å²": 25.5}, "BEB_rate_coefficient_for_Maxwellian_electrons_m³_per_s": {"kT = 2 eV": 8.2e-16, "kT = 3 eV": 6.4e-15, "kT = 5 eV": 3.9e-14, "kT = 10 eV": 1.9e-13}, "agreement": "Its first level, at 9.74 eV, is 3% above ωB97M-V's vertical ionisation energy without its spin–orbit shift. Its peak is 8% above that on Hartree–Fock's levels, and its rate at kT = 3 eV is 1% above theirs."}, "in_ωB97M-V": {"dipole_moment_D": 0.07, "mean_polarisability_Å³": 20.5}, "atoms_in_ωB97X-D3(BJ)_Å": "Sn 0.000 0.000 0.000; C -0.367 1.578 2.566; C 0.368 1.500 1.451; H -0.188 2.343 3.333; H -1.187 0.877 2.766; H 1.176 2.229 1.304; C -1.015 0.532 -2.813; C -0.014 0.792 -1.965; H -1.867 -0.099 -2.529; H -1.036 0.934 -3.835; H 0.810 1.429 -2.310; C 2.250 -1.550 1.325; C 1.482 -1.497 0.230; H 3.016 -2.323 1.467; H 2.147 -0.818 2.136; H 1.627 -2.253 -0.552; C -2.000 -2.093 0.915; C -1.892 -0.866 0.393; H -1.115 -2.699 1.148; H -2.972 -2.553 1.138; H -2.811 -0.303 0.184", "notes_on_the_results": {"doubts": ["In B2GP-PLYP-D3(BJ), Sn(vinyl)4⁺ at the neutral's structure slid away from the electronic state that it started in."]}, "run_times": ["ωB97X-D3(BJ) relaxations of a neutral species, with its vibrations, and its single points in four functionals and with spin–orbit coupling, and its ions at that structure, its Hartree–Fock orbitals and its dipole in small fields, in PySCF (21 atoms): 1,537 s on 8 vCPUs (AMD EPYC).", "ωB97X-D3(BJ) single points of a neutral and its cation, with the neutral's Hartree–Fock orbitals and G0W0 levels, in PySCF (21 atoms): 288 s on 8 vCPUs (AMD EPYC)."]}